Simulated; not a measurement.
{"series": "the step X• + NH₃ → X–NH₂ + H (X is the site's own atom), at the dangling bonds in a stack of SiO₂ on strained Si₀.₅Ge₀.₅(001)", "what_changes": "the site", "about": "These values are gathered from the members' own records, and the series may have further members that aren't given here. A pair of members is compared in the methods that have both. The methods disagree on it if two put it in opposite orders, each by more than any stated margin, and it's otherwise too close to tell if one is within that margin. Signs are counted likewise. A percentage is null where the mean size is within the margin. Agreement between methods doesn't show that they're right.", "quantities": [{"quantity": "the reverse barrier, in eV", "methods_and_checks": ["Plane-wave PAW DFT, with waves that fade out about a cutoff of 510 eV and end at 561, the one k-point (¼, ¼, ¼) and 0.01 eV of Gaussian smearing. A learned potential proposed each route, and r²SCAN and HSE06 each relaxed its ends and its elastic band, unless a member's note says otherwise. The other hybrids are single points on HSE06's path, and the other functionals on r²SCAN's. Each member has its own lowest route, so the partner atoms can differ, as well as what the series changes. A route has a start and an end. Each is this route's own local minimum, with the reactants or the products side by side, and their lowest form can lie well under it. A site alone was relaxed once from the clean stack's structure, with no search for lower forms. Against 10 measured activation energies of H₂'s reaction with dangling bonds and of the H's loss, with zero-point terms, HSE06 was 0.35 eV off on average (16% of their size). That missed our marks, but beat predicting no change between like cases. The others' mean misses were: HISS 0.36 eV (17%), r²SCAN 0.39 eV (18%). At the Si and Ge of a channel, its barriers counted from H₂ in the gas were on average 0.33 eV too low (21%), and its energies to free an H atom 0.48 eV too high (18%). Some of the measured barriers count from H₂ dissolved in the oxide, which could move that first error by 0.1 eV (6%) either way. Those are all in Si, SiGe, SiC or SiO₂, and no other material's, passivant's or step's energy was checked. On SiO₂ on strained Si₀.₅Ge₀.₅(001): The disorder of so small a cell leaves a built-in field of about 0.5 V/nm in the film, in HSE06, which shifts its levels with depth."], "members": [{"member": "a dangling bond on Si, backed by three O, at H113, 3.6 Å into the amorphous SiO₂ from interface 2, strained Si₀.₅Ge₀.₅(001) under SiO₂", "note": "In HSE06 and r²SCAN the step between the relaxed ends differs from its name, as Si112–N209 is bonded at both ends. In HSE06 and r²SCAN the program warned that an end may lie above its minimum, which would make the barrier from it too low. In HSE06 the path passes a well of at least 0.22 eV, so it is more than one step, and only one of its tops was climbed. In r²SCAN the path passes a well of at least 0.26 eV, so it is more than one step, and only one of its tops was climbed. In r²SCAN another route's end, with the products placed otherwise, lies 1.27 eV under this one's, so the barrier from there is that much higher.", "HSE06": 0.19, "HISS": 0.36, "LC-ωPBE": 0.38, "r²SCAN": 0.11, "r²SCAN+rVV10": 0.1, "RPBE": 0.0}, {"member": "a dangling bond on Si, backed by two Si and one Ge (a centre of the Pb family), at H106, 0.9 Å into the Si₀.₅Ge₀.₅ from interface 1, strained Si₀.₅Ge₀.₅(001) under SiO₂", "note": "In HSE06 and r²SCAN the step between the relaxed ends differs from its name, as Si100–N209 is bonded at both ends. In HSE06 and r²SCAN the H that is given off ends bonded to Si90, and not as a free atom. In HSE06 and r²SCAN an atom over 5 Å away moves by over 0.4 Å between the ends, so the energies may include a change in the stack itself. In r²SCAN another route's end, with the products placed otherwise, lies 0.08 eV under this one's, so the barrier from there is that much higher.", "HSE06": 0.61, "HISS": 0.8, "LC-ωPBE": 0.86, "r²SCAN": 0.58, "r²SCAN+rVV10": 0.56, "RPBE": 0.44}, {"member": "a dangling bond on Si, backed by two Si and one Ge, at H110, 0.8 Å into the Si₀.₅Ge₀.₅ from interface 2, strained Si₀.₅Ge₀.₅(001) under SiO₂", "note": "In HSE06 and r²SCAN the step between the relaxed ends differs from its name, as Si7–N209 is bonded at both ends. In HSE06 and r²SCAN the H that is given off ends bonded to Si4, and not as a free atom.", "HSE06": 0.9, "HISS": 1.09, "LC-ωPBE": 1.12, "r²SCAN": 0.88, "r²SCAN+rVV10": 0.86, "RPBE": 0.73}], "agreement": {"margin": 0.05, "all methods": {"on_each_member's_sign": {"agree": 2, "disagree": 0, "too_close_to_tell": 1}, "on_each_pair's_order": {"agree": 3, "disagree": 0}}, "HISS against HSE06": {"on_each_member's_sign": {"agree": 3, "disagree": 0}, "on_each_pair's_order": {"agree": 3, "disagree": 0}, "mean_difference": 0.183, "mean_absolute_difference_as_percent_of_the_mean_size": 32.4, "mean_absolute_difference_in_changes_between_members_as_percent_of_their_mean_size": 2.8}, "LC-ωPBE against HSE06": {"on_each_member's_sign": {"agree": 3, "disagree": 0}, "on_each_pair's_order": {"agree": 3, "disagree": 0}, "mean_difference": 0.22, "mean_absolute_difference_as_percent_of_the_mean_size": 38.8, "mean_absolute_difference_in_changes_between_members_as_percent_of_their_mean_size": 8.5}, "r²SCAN against HSE06": {"on_each_member's_sign": {"agree": 3, "disagree": 0}, "on_each_pair's_order": {"agree": 3, "disagree": 0}, "mean_difference": -0.0433, "mean_absolute_difference_as_percent_of_the_mean_size": 7.6, "mean_absolute_difference_in_changes_between_members_as_percent_of_their_mean_size": 8.5}, "r²SCAN+rVV10 against HSE06": {"on_each_member's_sign": {"agree": 3, "disagree": 0}, "on_each_pair's_order": {"agree": 3, "disagree": 0}, "mean_difference": -0.06, "mean_absolute_difference_as_percent_of_the_mean_size": 10.6, "mean_absolute_difference_in_changes_between_members_as_percent_of_their_mean_size": 7.0}, "RPBE against HSE06": {"on_each_member's_sign": {"agree": 2, "disagree": 0, "too_close_to_tell": 1}, "on_each_pair's_order": {"agree": 3, "disagree": 0}, "mean_difference": -0.177, "mean_absolute_difference_as_percent_of_the_mean_size": 31.2, "mean_absolute_difference_in_changes_between_members_as_percent_of_their_mean_size": 2.8}}}, {"quantity": "the top's height over the separated reactants, with the site neutral, any molecule in the gas and any carrier at the band edge of Si₀.₅Ge₀.₅, in eV", "methods_and_checks": ["Plane-wave PAW DFT, with waves that fade out about a cutoff of 510 eV and end at 561, the one k-point (¼, ¼, ¼) and 0.01 eV of Gaussian smearing. A learned potential proposed each route, and r²SCAN and HSE06 each relaxed its ends and its elastic band, unless a member's note says otherwise. The other hybrids are single points on HSE06's path, and the other functionals on r²SCAN's. Each member has its own lowest route, so the partner atoms can differ, as well as what the series changes. A route has a start and an end. Each is this route's own local minimum, with the reactants or the products side by side, and their lowest form can lie well under it. A site alone was relaxed once from the clean stack's structure, with no search for lower forms. Against 10 measured activation energies of H₂'s reaction with dangling bonds and of the H's loss, with zero-point terms, HSE06 was 0.35 eV off on average (16% of their size). That missed our marks, but beat predicting no change between like cases. The others' mean misses were: HISS 0.36 eV (17%), r²SCAN 0.39 eV (18%). At the Si and Ge of a channel, its barriers counted from H₂ in the gas were on average 0.33 eV too low (21%), and its energies to free an H atom 0.48 eV too high (18%). Some of the measured barriers count from H₂ dissolved in the oxide, which could move that first error by 0.1 eV (6%) either way. Those are all in Si, SiGe, SiC or SiO₂, and no other material's, passivant's or step's energy was checked. On SiO₂ on strained Si₀.₅Ge₀.₅(001): The disorder of so small a cell leaves a built-in field of about 0.5 V/nm in the film, in HSE06, which shifts its levels with depth."], "members": [{"member": "a dangling bond on Si, backed by three O, at H113, 3.6 Å into the amorphous SiO₂ from interface 2, strained Si₀.₅Ge₀.₅(001) under SiO₂", "note": "In HSE06 and r²SCAN the step between the relaxed ends differs from its name, as Si112–N209 is bonded at both ends. In HSE06 and r²SCAN the program warned that an end may lie above its minimum, which would make the barrier from it too low. In HSE06 the path passes a well of at least 0.22 eV, so it is more than one step, and only one of its tops was climbed. In r²SCAN the path passes a well of at least 0.26 eV, so it is more than one step, and only one of its tops was climbed. In r²SCAN another route's end, with the products placed otherwise, lies 1.27 eV under this one's, so the barrier from there is that much higher.", "HSE06": 0.17, "HISS": 0.2, "LC-ωPBE": 0.3, "r²SCAN": -0.09, "r²SCAN+rVV10": -0.32, "RPBE": 0.5}, {"member": "a dangling bond on Si, backed by two Si and one Ge (a centre of the Pb family), at H106, 0.9 Å into the Si₀.₅Ge₀.₅ from interface 1, strained Si₀.₅Ge₀.₅(001) under SiO₂", "note": "In HSE06 and r²SCAN the step between the relaxed ends differs from its name, as Si100–N209 is bonded at both ends. In HSE06 and r²SCAN the H that is given off ends bonded to Si90, and not as a free atom. In HSE06 and r²SCAN an atom over 5 Å away moves by over 0.4 Å between the ends, so the energies may include a change in the stack itself. In r²SCAN another route's end, with the products placed otherwise, lies 0.08 eV under this one's, so the barrier from there is that much higher.", "HSE06": 0.82, "HISS": 0.9, "LC-ωPBE": 0.94, "r²SCAN": 0.58, "r²SCAN+rVV10": 0.34, "RPBE": 1.18}, {"member": "a dangling bond on Si, backed by two Si and one Ge (a model of the Pb1 centre), at H109, 1.0 Å into the Si₀.₅Ge₀.₅ from interface 1, strained Si₀.₅Ge₀.₅(001) under SiO₂", "note": "In HSE06 and r²SCAN the step between the relaxed ends differs from its name, as Si97–Si102 also breaks. In HSE06 and r²SCAN the H that is given off ends bonded to Si102, and not as a free atom.", "HSE06": 1.96, "HISS": 2.0, "LC-ωPBE": 1.96, "r²SCAN": 1.67, "r²SCAN+rVV10": 1.43, "RPBE": 2.36}, {"member": "a dangling bond on Si, backed by two Si and one Ge, at H110, 0.8 Å into the Si₀.₅Ge₀.₅ from interface 2, strained Si₀.₅Ge₀.₅(001) under SiO₂", "note": "In HSE06 and r²SCAN the step between the relaxed ends differs from its name, as Si7–N209 is bonded at both ends. In HSE06 and r²SCAN the H that is given off ends bonded to Si4, and not as a free atom.", "HSE06": 1.54, "HISS": 1.67, "LC-ωPBE": 1.72, "r²SCAN": 1.25, "r²SCAN+rVV10": 0.99, "RPBE": 1.86}], "agreement": {"margin": 0.05, "all methods": {"on_each_member's_sign": {"agree": 3, "disagree": 1}, "on_each_pair's_order": {"agree": 6, "disagree": 0}}, "HISS against HSE06": {"on_each_member's_sign": {"agree": 4, "disagree": 0}, "on_each_pair's_order": {"agree": 6, "disagree": 0}, "mean_difference": 0.07, "mean_absolute_difference_as_percent_of_the_mean_size": 6.2, "mean_absolute_difference_in_changes_between_members_as_percent_of_their_mean_size": 5.6}, "LC-ωPBE against HSE06": {"on_each_member's_sign": {"agree": 4, "disagree": 0}, "on_each_pair's_order": {"agree": 6, "disagree": 0}, "mean_difference": 0.107, "mean_absolute_difference_as_percent_of_the_mean_size": 9.6, "mean_absolute_difference_in_changes_between_members_as_percent_of_their_mean_size": 9.0}, "r²SCAN against HSE06": {"on_each_member's_sign": {"agree": 3, "disagree": 1}, "on_each_pair's_order": {"agree": 6, "disagree": 0}, "mean_difference": -0.27, "mean_absolute_difference_as_percent_of_the_mean_size": 24.1, "mean_absolute_difference_in_changes_between_members_as_percent_of_their_mean_size": 3.0}, "r²SCAN+rVV10 against HSE06": {"on_each_member's_sign": {"agree": 3, "disagree": 1}, "on_each_pair's_order": {"agree": 6, "disagree": 0}, "mean_difference": -0.512, "mean_absolute_difference_as_percent_of_the_mean_size": 45.7, "mean_absolute_difference_in_changes_between_members_as_percent_of_their_mean_size": 4.1}, "RPBE against HSE06": {"on_each_member's_sign": {"agree": 4, "disagree": 0}, "on_each_pair's_order": {"agree": 6, "disagree": 0}, "mean_difference": 0.352, "mean_absolute_difference_as_percent_of_the_mean_size": 31.4, "mean_absolute_difference_in_changes_between_members_as_percent_of_their_mean_size": 4.4}}}, {"quantity": "the barrier from the start, in eV", "methods_and_checks": ["Plane-wave PAW DFT, with waves that fade out about a cutoff of 510 eV and end at 561, the one k-point (¼, ¼, ¼) and 0.01 eV of Gaussian smearing. A learned potential proposed each route, and r²SCAN and HSE06 each relaxed its ends and its elastic band, unless a member's note says otherwise. The other hybrids are single points on HSE06's path, and the other functionals on r²SCAN's. Each member has its own lowest route, so the partner atoms can differ, as well as what the series changes. A route has a start and an end. Each is this route's own local minimum, with the reactants or the products side by side, and their lowest form can lie well under it. A site alone was relaxed once from the clean stack's structure, with no search for lower forms. Against 10 measured activation energies of H₂'s reaction with dangling bonds and of the H's loss, with zero-point terms, HSE06 was 0.35 eV off on average (16% of their size). That missed our marks, but beat predicting no change between like cases. The others' mean misses were: HISS 0.36 eV (17%), r²SCAN 0.39 eV (18%). At the Si and Ge of a channel, its barriers counted from H₂ in the gas were on average 0.33 eV too low (21%), and its energies to free an H atom 0.48 eV too high (18%). Some of the measured barriers count from H₂ dissolved in the oxide, which could move that first error by 0.1 eV (6%) either way. Those are all in Si, SiGe, SiC or SiO₂, and no other material's, passivant's or step's energy was checked. On SiO₂ on strained Si₀.₅Ge₀.₅(001): The disorder of so small a cell leaves a built-in field of about 0.5 V/nm in the film, in HSE06, which shifts its levels with depth."], "members": [{"member": "a dangling bond on Si, backed by two Si and one Ge (a model of the Pb1 centre), at H109, 1.0 Å into the Si₀.₅Ge₀.₅ from interface 1, strained Si₀.₅Ge₀.₅(001) under SiO₂", "note": "In HSE06 and r²SCAN the step between the relaxed ends differs from its name, as Si97–Si102 also breaks. In HSE06 and r²SCAN the H that is given off ends bonded to Si102, and not as a free atom.", "HSE06": 1.75, "HISS": 1.87, "LC-ωPBE": 1.88, "r²SCAN": 1.67, "r²SCAN+rVV10": 1.68, "RPBE": 1.59}, {"member": "a dangling bond on Si, backed by two Si and one Ge, at H110, 0.8 Å into the Si₀.₅Ge₀.₅ from interface 2, strained Si₀.₅Ge₀.₅(001) under SiO₂", "note": "In HSE06 and r²SCAN the step between the relaxed ends differs from its name, as Si7–N209 is bonded at both ends. In HSE06 and r²SCAN the H that is given off ends bonded to Si4, and not as a free atom.", "HSE06": 1.74, "HISS": 1.84, "LC-ωPBE": 1.58}], "agreement": {"margin": 0.05, "all methods": {"on_each_member's_sign": {"agree": 2, "disagree": 0}, "on_each_pair's_order": {"agree": 0, "disagree": 0, "too_close_to_tell": 1}}, "HISS against HSE06": {"on_each_member's_sign": {"agree": 2, "disagree": 0}, "on_each_pair's_order": {"agree": 0, "disagree": 0, "too_close_to_tell": 1}, "mean_difference": 0.11, "mean_absolute_difference_as_percent_of_the_mean_size": 6.3, "mean_absolute_difference_in_changes_between_members_as_percent_of_their_mean_size": null}, "LC-ωPBE against HSE06": {"on_each_member's_sign": {"agree": 2, "disagree": 0}, "on_each_pair's_order": {"agree": 0, "disagree": 0, "too_close_to_tell": 1}, "mean_difference": -0.015, "mean_absolute_difference_as_percent_of_the_mean_size": 8.3, "mean_absolute_difference_in_changes_between_members_as_percent_of_their_mean_size": null}}}]}